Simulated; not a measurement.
{"property": "capture of carriers at a defect's level", "host": "β-Si₃N₄", "formula": "Si3N4", "space_group": "P6_3/m", "defect": "B on a site of Si next to an interstitial H", "symbol": "B_Si–H_i", "level": "(-1/-2)", "method": "Every value is calculated by DFT, and not measured, in our plane-wave PAW DFT code. Each is under its method's name: the screened hybrid HSE06; DD-r²SCAN, which is r²SCAN with a share of 1/ε∞ = 0.248 of unscreened exact exchange; the middle-range hybrid HISS; or plain r²SCAN, whose gap is too narrow. The cell has 168 sites, on r²SCAN's lattice, with one mean-value k-point and smooth cutoffs centred on 480 eV (HSE06 and HISS) and 510 eV (DD-r²SCAN and r²SCAN). Each charge's start came from a search of many sites, shapes and spins in r²SCAN and HSE06, on an earlier build. HSE06 relaxed those starts. To find two states that a downhill path joins, one charge's structure is then given the other charge and relaxed. Each method relaxed both states at those spins, and followed each along the line through the minima, with closed shells kept unpolarised. Lower electronic states were searched for at both minima's structures, and not at the other points. The points take a looser SCF tolerance than the default, which moved a test's energy by under 0.2 meV. Where the carrier leaves its orbital on the defect, the difference of the two curves is extended as a straight line. Levels have Kumagai and Oba's correction (Phys. Rev. B 89, 195205), and count from that method's own band edges. The ions beyond the cell are added, as a second vibration that a point charge displaces, to the relaxation energies, Huang–Rhys factors, light, barriers and cross-sections. Cross-sections follow Alkauskas, Yan and Van de Walle (Phys. Rev. B 90, 075202), on each method's anharmonic curves. All take HSE06's electron–phonon coupling with the bands within 26 meV of the edge, uncorrected for the cell's charge, and a point charge's Sommerfeld factor at HSE06's harmonic mean mass. That analysis is by our own code. There is no spin–orbit coupling, dispersion term, vibrational entropy or narrowing of the gap by vibrations.", "lab_check": {"result": "This kind missed most of the marks that were set before it was compared with measurements. Only its levels passed. The figures are HSE06's, mostly for Si, Ge and GaN, and no gate oxide or silicon nitride was checked.", "levels": "Passed in HSE06 and DD-r²SCAN, and missed in the other two. 55 of 57 were found, and missed by 0.13 eV on average (10% of the gap), and by up to 0.67. DD-r²SCAN's missed by 0.13, HISS's by 0.18 and r²SCAN's by 0.28. Differences within a host missed by 0.14 eV, which is 90% of their mean size, though those over 0.2 eV had the right sign in 93% of pairs. The only three in oxides (Ga₂O₃ and ZnO) were all about 0.4 eV too shallow (34 to 71% of their depth). HSE06's gaps of GaN and AlN are 8% too narrow, and the other hybrids' 5 to 16% too wide. Oxides' gaps may be further off.", "relaxation_energies": "Missed. 20 were too large by 0.17 eV on average (53% of the measured mean), as an offset and not a factor, and the other hybrids' were larger still. In GaN about 0.07 eV of that comes from how the measured ones are defined. Changes within a host were good to 28%, and those over 0.1 eV had the right sign in 96% of pairs. Ten phonon energies were 37% too low, largely as they leave out the ions beyond the cell.", "light": "Missed. All 16 energies were too low, by 0.45 eV on average (17%; DD-r²SCAN's missed by 12% and HISS's by 11%) and by up to 1.3 in ZnO, though changes over 0.2 eV within a host all had the right sign. Ten widths in GaN were within 11% on average, but their order was unreliable.", "cross_sections": "Missed badly. 30 of 44 got a value. The 16 that release under three times their relaxation energy were off by a median factor of 10, and by up to 10⁵. The other 14 were off by a median factor of about 6,000, and by up to 10¹⁰ or more, nearly all too low, as were all 7 at attractive centres.", "barriers": "Missed. The cross-sections' own had a value for only 11, which missed by 0.02 eV on average, or as much as their size. Of the 16 classical barriers on the curves, 8 were under 0.1 eV, and the rest were 0.12 to 2.3 eV. So a high barrier or a small cross-section here doesn't show that the real capture is slow."}, "known_error": "A random sample, of 69 levels of 25 defects, was repeated in HSE06 in a cell about twice as large, at one k-point. In gaps over 2 eV the levels moved by 0.3% of the gap on average, the relaxation energies by 1.5% of their mean and the barriers by 5% of theirs. In narrower gaps those were 1.3%, 7% and 27%, the last mostly in a few cases. Cross-sections typically moved under twofold, but at worst by over 10⁵ (in Ge). By the later, fuller set of those repeats, about one in nine distances between the minima, and one in seven Huang–Rhys factors, moved by 10% or more. Searching 26 crossings in all coordinates changed their barriers by about 20% of their mean, and lowered 5 by over 0.1 eV. In a small cell, VASP's HSE06 repeated 172 sums of the two relaxation energies to 0.3% of their mean in the wider gaps, and to 0.5% in the narrower. In one more it ended in another electronic state, and was 55% higher. A barrier that rests on an extended curve is rough. Searching 61 defects again, with three times the random moves, found a lower state at 7 of their 183 stable charges (4%).", "definitions": "Q is the mass-weighted distance along the straight line from the higher charge's minimum (x = 0) to the lower's (x = 1). A charge's relaxation energy is its energy at the other's structure above its own minimum. Its phonon energy is from the cell's curvature along Q about that minimum, and its Huang–Rhys factor counts the phonons in its relaxation. A barrier on the curves is the least classical energy at which the two states meet, with the carrier at its band's edge. Tunnelling or a crossing off the line can make a real activation energy far lower, and a repulsive centre's field adds to it. Marcus's is (released − λ)²/4λ, for the mean relaxation energy λ, where the two are within twofold. A capture is inverted if it releases more than the final charge's relaxation energy. Light's energies are vertical ones, between the level and that band's edge. They're given where they lie in the gap and both charges keep the carrier on the defect, and don't show that it glows. A width is at half height, for a Gaussian. It takes one vibration along the line for all those in the cell, and so is narrower than they would give wherever soft and stiff ones both take part. A cross-section is for direct capture by many phonons alone, into one final structure, and is the coefficient over √(3kT/m), with the density-of-states mass. It leaves out capture through excited or hydrogen-like states, other vibrations, Auger capture and light, so a real one can be far larger. The carrier is taken to be in its band, though many oxides trap holes by themselves. A host's atom between the sites, with an empty site beside it, has sometimes just swung aside by about 1 Å, with its bonds whole. A small v is a vacancy.", "notes_with_values_in_HSE06_unless_they_name_another_method": ["Some of these results are doubtful; see the notes after them."], "band_gap_eV": {"HSE06": 5.77, "DD-r²SCAN": 6.95, "HISS": 6.62, "r²SCAN": 4.99}, "level_above_valence_band_eV": {"HSE06": 2.15, "DD-r²SCAN": 2.79, "HISS": 2.71, "r²SCAN": 1.59}, "distance_between_the_minima_u½Å": {"HSE06": 1.0, "DD-r²SCAN": 1.0, "HISS": 1.0, "r²SCAN": 0.97}, "longest_move_of_an_atom_Å": {"HSE06": 0.1, "DD-r²SCAN": 0.11, "HISS": 0.11, "r²SCAN": 0.1}, "part_of_each_relaxation_energy_from_ions_beyond_the_cell_eV": 0.21, "states": [{"charge": -1, "net_spin_μB": 1, "structure_in_HSE06": "One H lies between the sites, with 1 B at 1.22 Å and 4 N at 2.22 to 2.42 Å. A 4-fold site of Si is empty, 1.11 Å from the B and 2.32 Å from the H. Those two atoms are 1.22 Å apart.", "relaxation_energy_eV": {"HSE06": 0.85, "DD-r²SCAN": 0.94, "HISS": 0.98, "r²SCAN": 0.66}, "phonon_energy_meV": {"HSE06": 73, "DD-r²SCAN": 76, "HISS": 78, "r²SCAN": 70}, "Huang_Rhys_factor": {"HSE06": 10.0, "DD-r²SCAN": 11.0, "HISS": 11.0, "r²SCAN": 8.0}}, {"charge": -2, "net_spin_μB": 0, "structure_in_HSE06": "One H lies between the sites, with 1 B at 1.22 Å and 4 N at 2.21 to 2.41 Å. A 4-fold site of Si is empty, 1.09 Å from the B and 2.31 Å from the H. Those two atoms are 1.22 Å apart.", "relaxation_energy_eV": {"HSE06": 0.95, "DD-r²SCAN": 1.01, "HISS": 1.04, "r²SCAN": 0.88}, "phonon_energy_meV": {"HSE06": 82, "DD-r²SCAN": 85, "HISS": 87, "r²SCAN": 80}, "Huang_Rhys_factor": {"HSE06": 11.0, "DD-r²SCAN": 11.0, "HISS": 11.0, "r²SCAN": 10.0}}], "electron_capture": {"reaction": "B_Si–H_i(-1) + e⁻ → B_Si–H_i(-2)", "centre": "repulsive", "energy_released_eV": {"HSE06": 3.62, "DD-r²SCAN": 4.16, "HISS": 3.92, "r²SCAN": 3.4}, "Marcus's_barrier_eV": {"HSE06": 2.05, "DD-r²SCAN": "over 2.5", "HISS": 2.1, "r²SCAN": 2.25}, "emitted_light_eV": {"HSE06": 2.67, "DD-r²SCAN": 3.16, "HISS": 2.88, "r²SCAN": 2.52}, "its_width_at_0_K_eV": {"HSE06": 0.69, "DD-r²SCAN": 0.71, "HISS": 0.73, "r²SCAN": 0.67}, "absorbed_light_that_frees_the_carrier_eV": {"HSE06": 4.47, "DD-r²SCAN": 5.11, "HISS": 4.9, "r²SCAN": 4.06}, "doubts_on_the_cross_section": "In HSE06 the capture releases over three times its relaxation energy, where one vibration gives far too little, and other routes usually take over. The coupling along the line is very weak, as it is where symmetry forbids it, so other vibrations, or a band just past the edge, may carry the capture.", "direct_multiphonon_cross_section_at_300_K_cm²": {"HSE06": "under 1e-24", "DD-r²SCAN": "under 1e-24", "HISS": "under 1e-24", "r²SCAN": "under 1e-24"}, "in_HSE06": {"coupling_eV_per_u½Å": 0.0002, "coupling_taken_at": "B_Si–H_i(-1)", "Sommerfeld_factor_at_300_K": 0.0019}}, "hole_capture": {"reaction": "B_Si–H_i(-2) + h⁺ → B_Si–H_i(-1)", "centre": "attractive", "energy_released_eV": {"HSE06": 2.15, "DD-r²SCAN": 2.79, "HISS": 2.71, "r²SCAN": 1.59}, "barrier_rests_on_an_extended_curve_in": "HSE06, DD-r²SCAN, HISS and r²SCAN", "Marcus's_barrier_eV": {"HSE06": 0.43, "DD-r²SCAN": 0.84, "HISS": 0.71, "r²SCAN": 0.22}, "emitted_light_eV": {"HSE06": 1.29, "DD-r²SCAN": 1.84, "HISS": 1.73, "r²SCAN": 0.93}, "its_width_at_0_K_eV": {"DD-r²SCAN": 0.68, "HISS": 0.7}, "absorbed_light_that_frees_the_carrier_eV": {"HSE06": 3.09, "DD-r²SCAN": 3.79, "HISS": 3.74, "r²SCAN": 2.47}, "doubts_on_the_cross_section": "An attractive centre often captures much faster through its hydrogen-like states.", "direct_multiphonon_cross_section_at_300_K_cm²": {"HSE06": 3.9e-16, "DD-r²SCAN": 1.9e-18, "HISS": 1.2e-17, "r²SCAN": 1.5e-14}, "its_range_among_the_hybrids_in_decades": 2.3, "in_HSE06": {"coupling_eV_per_u½Å": 0.06, "coupling_taken_at": "B_Si–H_i(-1)", "Sommerfeld_factor_at_300_K": 41.0, "coefficient_at_300_K_cm³_per_s": 4.5e-09, "cross_section_cm²": {"150 K": 6.2e-16, "450 K": 4.2e-16}, "its_activation_energy_near_300_K_eV": -0.01}}, "agreement_between_methods": {"the_level_lies": {"in the gap's lower half": "HSE06, DD-r²SCAN, HISS and r²SCAN"}, "the_lower_barrier_on_the_curves_is": {"the hole's": "HSE06, DD-r²SCAN, HISS and r²SCAN"}, "the_electron's_capture_is": {"inverted": "HSE06, DD-r²SCAN, HISS and r²SCAN"}, "the_hole's_capture_is": {"inverted": "HSE06, DD-r²SCAN, HISS and r²SCAN"}, "range_of_λ_among_the_hybrids_as_percent_of_its_mean": 11}, "atoms_in_HSE06": {"orbital_that_takes_the_carrier": "By Löwdin's projections at x = 0.5 and one k-point, which can make like atoms differ, it has 68% on N4 (mostly p), 6% on N5 (mostly p) and 6% on N6 (mostly p), and 3% on the half of the atoms that is furthest from the defect.", "bonds_and_near_distances_that_change_most_Å_from_-1_to_-2": ["Si2–N4 1.711 → 1.615", "Si1–N4 1.709 → 1.614", "Si2–N10 1.743 → 1.781", "Si1–N9 1.739 → 1.775", "Si1–N8 1.738 → 1.774", "Si2–N7 1.733 → 1.768"], "columns": "atom | place at x = 0, in Å from the defect's middle | move to x = 1, in Å | moments at x = 0 and 1, in μB | Bader charges likewise", "nearest_atoms": ["B1 | -0.05 0.01 0.00 | -0.01 -0.01 0.00 | 0.00 0.00 | 2.14 2.14", "H1 | 1.01 0.61 0.00 | -0.01 -0.01 0.00 | 0.00 0.00 | -0.67 -0.67", "N1 | -1.15 1.11 0.00 | 0.00 0.00 0.00 | 0.00 0.00 | -2.33 -2.34", "N2 | -0.02 -0.90 -1.35 | 0.00 0.00 -0.01 | 0.00 0.00 | -2.31 -2.31", "N3 | -0.02 -0.90 1.35 | 0.00 0.00 0.01 | 0.00 0.00 | -2.31 -2.31", "N4 | -2.67 -1.34 0.00 | 0.00 -0.01 0.00 | 0.67 0.00 | -1.69 -2.31", "Si1 | -2.77 -3.04 0.00 | 0.00 0.09 0.00 | 0.05 0.00 | 3.19 3.18", "Si2 | -3.99 -0.24 0.00 | 0.09 -0.05 0.00 | 0.05 0.00 | 3.19 3.18", "N5 | -2.54 -1.29 2.80 | 0.00 0.00 0.10 | 0.06 0.00 | -2.35 -2.39", "N6 | -2.54 -1.29 -2.80 | 0.00 0.00 -0.10 | 0.06 0.00 | -2.35 -2.39", "N7 | -4.00 0.71 1.45 | 0.01 0.00 0.00 | 0.01 0.00 | -2.39 -2.40", "N8 | -3.57 -3.54 -1.46 | 0.01 -0.02 -0.01 | 0.01 0.00 | -2.39 -2.40", "N9 | -3.57 -3.54 1.46 | 0.01 -0.02 0.01 | 0.01 0.00 | -2.39 -2.40", "N10 | -5.43 -1.22 -0.01 | 0.00 0.02 0.00 | 0.00 0.00 | -2.40 -2.40"]}, "curves_in_HSE06": {"columns": "x | Q in u½Å | the cell's energy in eV above its own minimum, of B_Si–H_i(-1) | of B_Si–H_i(-2). Brackets mark a point that the curve leaves out, as one charge's electrons are changing their state there or before it, and a dash one that wasn't obtained.", "points": ["-2.12 | -2.13 | 2.585 | 6.166", "-1.53 | -1.54 | 1.388 | 4.237", "-0.99 | -0.99 | 0.590 | 2.711", "-0.46 | -0.47 | 0.135 | 1.534", "0.00 | 0.00 | 0.000 | 0.740", "0.25 | 0.25 | 0.040 | 0.424", "0.50 | 0.50 | 0.162 | 0.192", "0.75 | 0.75 | 0.368 | 0.049", "1.00 | 1.00 | (0.648) | 0.000", "1.42 | 1.43 | (1.070) | 0.149", "1.85 | 1.85 | – | 0.614", "2.26 | 2.27 | – | 1.416", "2.68 | 2.69 | – | 2.619"]}, "host_crystal": {"primitive_cell_Å": ["0.0000 0.0000 -2.9061", "3.8027 -6.5865 0.0000", "-7.6055 0.0000 0.0000"], "supercell_matrix": [[0, 2, 1], [0, 1, -1], [-4, -1, 0]], "nearest_image_Å": 13.2, "means_over_directions_in_r²SCAN": {"optical_permittivity": 4.02, "static_permittivity": 7.75, "mean_longitudinal_optical_phonon_meV": 130}, "masses_of_one_band_and_valley_in_HSE06": {"electron": {"density_of_states": 0.71, "harmonic_mean": 0.47}, "hole": {"density_of_states": 1.0, "harmonic_mean": 0.96}}}, "notes_on_the_results": {"notes_with_values_in_HSE06_unless_they_name_another_method": ["This B_Si–H_i(-1) lies 0.93 eV above the lowest that was found at that charge, and so is metastable. The level between the two charges' lowest states is at 3.08 eV from the valence band's edge.", "In B_Si–H_i(-1), B has left its site.", "B_Si–H_i(-1) is never the lowest charge (a negative U), by at least 1.02 eV: 0 and -2 are equal at 4.10 eV from the valence band's edge.", "In B_Si–H_i(-2), B has left its site.", "In the search for starts this pair at -2 lay above its separated parts at every Fermi level, so there it isn't bound, and would last only while they can't move.", "In HSE06 and r²SCAN the carrier changes its orbital on the defect between the minima. The curves keep to one orbital, so barriers beyond that change are less sure."]}, "run_times": ["HSE06 relaxation and search for lower electronic states in our DFT code, 3 runs (169 atoms): 21 to 31 s each on one H200.", "HSE06 relaxation and search for lower electronic states in our DFT code (169 atoms): 17 s on one H100.", "HSE06 in our DFT code: both charges' relaxations, the points of both curves, and the searches for lower electronic states (169 atoms): 134 s on one H200.", "HSE06 relaxation of the perfect supercell, and band edges in the primitive cell, in our DFT code (168 atoms): 27 s on one H200.", "HSE06 electron–phonon couplings with the band edges in our DFT code (169 atoms): 102 s on one H200.", "DD-r²SCAN in our DFT code: both charges' relaxations, the points of both curves, and the searches for lower electronic states (169 atoms): 159 s on one H200.", "DD-r²SCAN relaxation of the perfect supercell, and band edges in the primitive cell, in our DFT code (168 atoms): 17 s on one H200.", "HISS in our DFT code: both charges' relaxations, the points of both curves, and the searches for lower electronic states (169 atoms): 225 s on one H200.", "HISS relaxation of the perfect supercell, and band edges in the primitive cell, in our DFT code (168 atoms): 37 s on one H200.", "r²SCAN in our DFT code: both charges' relaxations, the points of both curves, and the searches for lower electronic states (169 atoms): 334 s on 32 vCPUs (AMD EPYC).", "r²SCAN relaxation of the perfect supercell, and band edges in the primitive cell, in our DFT code (168 atoms): 12 s on 32 vCPUs (AMD EPYC)."]}